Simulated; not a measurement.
{"formula": "Li3Rh3GeO8", "space_group": "R-3m", "property": "Bader charges", "method": {"name": "r²SCAN, with Bader's analysis of the density", "program": "our DFT code", "known_error": "In our tests on over 100 crystals, our DFT code's and VASP's mean charges of an element differed by 0.01 e in the median, and by about 0.3 e at most, in perchlorates, where our DFT code's match a calculation with all the electrons."}, "notes": ["Sites are numbered by element in the order of the structure's list, and are given only where an element's atoms differ by 0.05 e or more.", "A Bader charge is not an oxidation state: in a salt it's usually smaller, and in an alloy it also counts how the atoms share the space.", "Our own script averages the atoms' charges, and gives any maximum of the density on a bond between two like atoms of a non-metal or metalloid to those atoms.", "The remaining notes are on the crystal's structure and ground state.", "In our tests on compounds of Rh, Ir, Pd, Pt or Au with oxygen or a halogen, the gap in r²SCAN was typically 30 to 50% narrower than HSE06's, which may itself be too wide."], "structure": {"cell": {"a": 5.975, "c": 14.434}, "sites": [["Li", "9d", 0.5, 0, 0.5], ["Rh", "9e", 0.5, 0, 0], ["Ge", "3a", 0, 0, 0], ["O", "6c", 0, 0, 0.2571], ["O", "18h", 0.1546, 0.8454, 0.0718]], "relaxed_in": "r²SCAN", "starting_structure": "a calculated one from the Alexandria database"}, "values": {"mean_charges_e": {"Li": 0.91, "Rh": 1.32, "Ge": 2.43, "O": -1.14}, "charges_of_unlike_sites_e": {"O1": -1.09, "O2": -1.16}, "mean_basin_volumes_Å3": {"Li": 3.1, "Rh": 12.0, "Ge": 6.1, "O": 12.2}}, "ground_state": {"method": "r²SCAN", "program": "our DFT code", "energy_above_hull_meV_per_atom": 26, "magnetic_order": "none"}, "run_times": {"this_property": ["Our DFT code, r²SCAN single point with Bader charges (15 atoms, 7×7×7 k-mesh): 23 s on 4 vCPUs (Intel Xeon)."]}}